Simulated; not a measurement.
{"formula": "BaCa2YPt", "space_group": "P4/mmm", "property": "relaxed structure and formation energy", "method": {"name": "r²SCAN", "program": "our DFT code", "known_error": "On alloys and other crystals with few anions or none in our tests, it missed measured formation enthalpies by 0.05 eV per atom and volumes by 1.5% on average. Its competing phases and elements may have used any of our builds. Put on one zero, their energies agreed within 0.13 meV per atom in nine of ten, but about one magnetic run in fifty ended in another state."}, "notes": ["A learned potential took the relaxation's first steps, and DFT finished it. No distortion of lower symmetry was looked for, except any that an order of spins or orbitals brings, so the crystal may be unstable against one.", "The values with spin–orbit coupling rest on a further run, with no atom moved and the spins started along c. All the others leave it out. In our tests on six compounds, our DFT code and VASP differed by 0.01 eV per atom on average in the coupling's effect on the formation energy.", "The hull is built from a list of measured and predicted phases of these elements, in the same method. Most of those were relaxed by a learned potential and then loosely by DFT, which in a few left the potential's cell as it was.", "In our tests the cohesive energies of 22 transition metals missed by 0.4 eV per atom on average, and a compound carries its elements' errors in proportion.", "The states at the Fermi level are averaged over about 0.1 eV.", "Our list of phases has no other structure of this formula, so none was compared."], "caution": "Some of these results are doubtful; see the notes after them.", "values": {"formation_energy_eV_per_atom": -0.48, "energy_above_hull_meV_per_atom": 78, "cohesive_energy_eV_per_atom": 3.68, "band_gap_eV": 0.0, "states_at_fermi_level_per_eV_per_atom": 0.7, "unenhanced_sommerfeld_coefficient_mJ_per_K2_per_mol_of_atoms": 1.66, "density_g_per_cm3": 4.49, "volume_Å3_per_atom": 37.13, "magnetic_order": "ferromagnetic", "kind_of_order_is_decided_in_this_method": true, "net_moment_μB_per_formula_unit": 0.23, "formation_energy_with_spin_orbit_eV_per_atom": -0.464, "band_gap_with_spin_orbit_eV": 0.0, "dimensions_of_bonding": 3, "is_polar": false, "nearest_neighbours_Å": {"Y–Pt": 2.74, "Ca–Pt": 2.91, "Ba–Ca": 4.0}, "neighbours": {"Ba": "8 Ca at 4.00 Å and 4 Y at 4.12 Å [cuboctahedron]", "Ca": "2 Pt at 2.91 Å (180° apart), 4 Ba at 4.00 Å and 4 Y at 4.00 Å", "Y": "2 Pt at 2.74 Å (180° apart), 8 Ca at 4.00 Å and 4 Ba at 4.12 Å", "Pt": "2 Y at 2.74 Å and 4 Ca at 2.91 Å"}, "lowest_mixture_of_other_formulas": [{"formula": "Ca5Pt", "space_group": "Pnma", "share_of_atoms": 0.36, "formation_energy_eV_per_atom": -0.432, "structure_is_by_analogy": true}, {"formula": "Y2Pt", "space_group": "Pnma", "share_of_atoms": 0.3, "formation_energy_eV_per_atom": -0.998, "structure_is_from": "the Materials Project"}, {"formula": "Ba", "share_of_atoms": 0.2}, {"formula": "Ca5Pt2", "space_group": "C2/c", "share_of_atoms": 0.14, "formation_energy_eV_per_atom": -0.738, "structure_is_from": "the Materials Project"}], "energy_above_that_mixture_meV_per_atom": 78}, "structure": {"cell": {"a": 5.826, "c": 5.47}, "sites": [["Ba", "1a", 0, 0, 0], ["Ca", "2e", 0, 0.5, 0.5], ["Y", "1c", 0.5, 0.5, 0], ["Pt", "1d", 0.5, 0.5, 0.5]], "relaxed_in": "r²SCAN", "before_relaxation": {"source": "a calculated one from the Alexandria database", "space_group": "P4/mmm", "cell": {"a": 5.81, "c": 5.524}, "sites": [["Ba", "1a", 0, 0, 0], ["Ca", "2e", 0, 0.5, 0.5], ["Y", "1c", 0.5, 0.5, 0], ["Pt", "1d", 0.5, 0.5, 0.5]]}}, "notes_on_the_results": {"notes": ["The formation energy is relative to bcc Ba, fcc Ca, hcp Y (ferromagnetic in r²SCAN, unlike the real metal; the moments lower that metal by about 40 meV per Y atom) and fcc Pt.", "DFT often gives a metal weak moments that the real one lacks, so this one's may not be real.", "Its states at the Fermi level have no value with spin–orbit coupling, since the ground state and the further runs with it and without it don't all have the same net moment, which may or may not be the coupling's doing."]}, "run_times": {"relaxation_and_ground_state": ["The learned potential PET-MAD, first guess at the structure, which DFT may not use (5 atoms): 13 s on 4 vCPUs (AMD EPYC).", "Our DFT code, r²SCAN single point, 11 runs: from 8 s (5 atoms, 180 k-points, light settings) to 2.1 min (10 atoms, 128 k-points, spin-polarised, light settings) on 4 vCPUs (Intel Xeon), summing to 6.1 min.", "Our DFT code, r²SCAN relaxation (5 atoms, 200 k-points, spin-polarised, 5 steps): 44 s on 4 vCPUs (Intel Xeon).", "Our DFT code, r²SCAN relaxation, 2 runs (5 atoms, 490 k-points): 11 s (spin-polarised, 3 steps) and 15 s (5 steps) on 16 vCPUs.", "Our DFT code, r²SCAN single point with band energies (5 atoms, 490 k-points, bands at 138 k-points, spin-polarised): 20 s on 16 vCPUs (Intel Xeon).", "Our DFT code, r²SCAN single point with density of states (5 atoms, 108 k-points, 864-point k-mesh for the density of states, spin-polarised): 29 s on 4 vCPUs (Intel Xeon).", "Our DFT code, r²SCAN+SOC single point with density of states (5 atoms, 108 k-points, 864-point k-mesh for the density of states): 40 s on 16 vCPUs (Intel Xeon).", "Together these used 53 vCPU-minutes."]}}